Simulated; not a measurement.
{"formula": "Gd", "space_group": "P6_3/mmc", "property": "the elastic constants, and the bulk, shear and Young's moduli", "method": {"name": "small strains, starting from the crystal as relaxed in r²SCAN+D3", "program": "our DFT code", "run_in": "r²SCAN+D3", "as_run": ["Our DFT code strained the relaxed crystal, in r²SCAN+D3."], "in_general": "The cell is strained slightly along each independent direction, its atoms are relaxed, and the elastic constants are read from the stresses, in the ground state's own method and magnetic order. The moduli are Hill's means for a dense polycrystal at 0 K. They say how a perfect crystal gives at first, and nothing of when it yields or breaks. Our DFT code, VASP or ABINIT gives the forces and stresses, and our own scripts fit the constants to them. Outside our DFT code they also relax the atoms, and they correct VASP's stress for its cutoff."}, "notes": ["Our DFT code strained the relaxed crystal, in r²SCAN+D3."], "values": {"bulk_modulus_in_GPa": 39, "shear_modulus_in_GPa": 26, "Young's_modulus_in_GPa": 64}, "structure": {"cell": {"a": 3.608, "c": 5.851}, "sites": [["Gd", "2c", "1/3", "2/3", 0.25]], "relaxed_in": "r²SCAN+D3", "starting_structure": "a measured one from the Crystallography Open Database"}, "notes_on_the_results": {"notes": ["Elastic constants in GPa (atoms relaxed under strains of about 2%, x along a and y in the plane of a and b): C₁₁ = 78.2, C₁₂ = 27.0, C₁₃ = 14.9, C₃₃ = 80.4, C₄₄ = 23.6.", "A polycrystal, by Hill's mean: bulk modulus 38.9 GPa, shear modulus 26.3 GPa, Young's modulus 64.3 GPa, Poisson's ratio 0.22."]}, "run_times": {"this_calculation": ["Our DFT code, r²SCAN+D3 relaxation in a fixed cell for the elastic constants, 5 runs (2 atoms, 7,406 k-points, spin-polarised): from 22 s (1 step) to 7.2 min (3 steps) on 16 vCPUs, summing to 14 min."]}}